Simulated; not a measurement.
{"formula": "Eu2Cu(SO4)2(OH)4", "space_group": "P2_1/c", "property": "orbital make-up of the electronic states", "method": {"name": "r²SCAN+U (U = 3 eV on Cu), with Löwdin's projections of the states", "program": "our DFT code", "known_error": "In our tests on eleven compounds of Cr to Ni, VASP's U, which acts on other orbitals than our DFT code's, gave the d states 1 to 9 points more of the valence edge, in one made the lowest empty state another band's, and moved the d states' centre up by up to 0.4 eV and the anion's p down by up to 0.6 in the five where those were compared, while another choice of orbitals often changes a share by 10 to 60% of itself."}, "notes": ["Our DFT code projects the states on free atoms' orbitals, made orthogonal by Löwdin's method, and our own script averages over energy, so counts and shares are approximate.", "A shell's centre is the mean energy of the middle 80% of its filled states, over all its element's atoms, and its marks are the means around their 10% and 90% points. Its count includes its share of the bonds, so a formally empty shell has one too.", "What a shell has below the lowest energy that is counted, as in the 2s bands of N, O and F, is left out, so its count can be short.", "Energies are from the valence-band top, and states are counted down to −12 eV. A shell may have gaps between its marks, so its centre is a mean and needn't be a level. Weight in a distant band can pull a mark far out, and the centre too.", "The U lowers the filled states of the shell that it acts on and raises the empty ones, so these figures depend on its size.", "The shares of the highest filled and the lowest empty state are means over any states that are degenerate with them. Those within 0.3 eV can differ, since a flatter band nearby can outweigh that state.", "The rest of the states lies in shells that aren't named, such as most elements' outer s, or in no orbital, as between the atoms. Most metals' empty p shells aren't projected on, so their neighbours' counts and shares take in part of that weight.", "The d shell of Eu is wide enough to take in part of the neighbours' states, so its weight in the filled states can be too high.", "These states are calculated without spin–orbit coupling, which would split Eu 4f.", "The remaining notes are on the crystal's structure and ground state.", "r²SCAN puts Eu's filled 4f levels too high, which narrows the gap of a compound of divalent Eu or closes it, and its volume can be 5% too small. It also binds trivalent Eu too weakly, by about 0.6 eV for each Eu atom beyond its usual error, in our test against measurement.", "Beside the open 4f shell of trivalent Ce, Eu or Yb, the gap in r²SCAN+U usually opens at the 4f levels, and was 4 to 8 times too narrow in our tests on five oxides.", "r²SCAN+U can choose the wrong magnetic order, or give one to a crystal that really has none."], "caution": "The crystal's structure or ground state is in some doubt; see the notes after the results.", "values": {"filled_shells": {"Eu 5d": {"electrons_per_atom": 1.1, "centre_eV": -4.39, "lower_mark_eV": -7.9, "upper_mark_eV": -1.7}, "Eu 4f": {"electrons_per_atom": 6.2, "centre_eV": -1.2, "lower_mark_eV": -1.9, "upper_mark_eV": -0.7}, "Cu 3d": {"electrons_per_atom": 9.2, "centre_eV": -3.45, "lower_mark_eV": -5.6, "upper_mark_eV": -1.7}, "H 1s": {"electrons_per_atom": 0.3, "centre_eV": -6.02, "lower_mark_eV": -7.1, "upper_mark_eV": -3.7}, "S 3p": {"electrons_per_atom": 1.2, "centre_eV": -6.91, "lower_mark_eV": -7.4, "upper_mark_eV": -4.7}, "O 2p": {"electrons_per_atom": 4.9, "centre_eV": -3.54, "lower_mark_eV": -7.0, "upper_mark_eV": -1.2}}, "shares_within_0.3_eV_of_the_valence_band_top_percent": {"O 2p": 50, "Eu 4f": 28, "Cu 3d": 16, "Eu 5d": 2, "the rest": 3}, "shares_within_0.3_eV_of_the_conduction_band_bottom_percent": {"Eu 4f": 81, "O 2p": 15, "Cu 3d": 2, "Eu 5d": 1, "the rest": 1}, "shares_of_the_highest_filled_state_percent": {"Eu 4f": 61, "O 2p": 29, "Cu 3d": 8, "Eu 5d": 1, "the rest": 2}, "shares_of_the_lowest_empty_state_percent": {"Eu 4f": 92, "O 2p": 6, "the rest": 1}, "other_spins_edge_below_the_valence_band_top_eV": 0.86, "other_spins_edge_above_the_conduction_band_bottom_eV": 2.05, "top_and_bottom_have_opposite_spins": false}, "structure": {"cell": {"a": 6.371, "b": 6.805, "c": 10.823, "beta": 98.44}, "sites": [["Eu", "4e", 0.0745, 0.006, 0.321], ["Cu", "2a", 0, 0, 0], ["H", "4e", 0.2415, 0.7144, 0.6197], ["H", "4e", 0.274, 0.6155, 0.3905], ["S", "4e", 0.3602, 0.1722, 0.6299], ["O", "4e", 0.0989, 0.6817, 0.6329], ["O", "4e", 0.1243, 0.651, 0.3758], ["O", "4e", 0.2029, 0.0518, 0.5436], ["O", "4e", 0.2496, 0.1982, 0.7424], ["O", "4e", 0.4004, 0.1416, 0.0725], ["O", "4e", 0.4478, 0.5555, 0.8348]], "relaxed_in": "r²SCAN+U (U = 3 eV on Cu)", "starting_structure": "a measured one from the Crystallography Open Database"}, "ground_state": {"method": "r²SCAN+U", "program": "our DFT code", "energy_above_hull_meV_per_atom": 0, "magnetic_order": "ferromagnetic", "kind_of_order_is_decided_in_this_method": false}, "notes_on_the_results": {"notes": ["The remaining notes are on the crystal's structure and ground state.", "Its Eu has a moment of about 6 μB, which marks it as trivalent, or nearly so. The real trivalent ion has no moment in its ground state, since its orbital moment, which is left out here, cancels its spin. r²SCAN+U also puts its one empty majority-spin 4f level at or just above the Fermi level, which closes any real gap or makes it far too narrow.", "The magnetic order is undecided, since the lowest states are too close to rank with confidence.", "The electrons with a U may settle in several states, and this is the lowest that a search found in this cell."]}, "run_times": {"this_property": ["Our DFT code, r²SCAN+U single point with density of states (42 atoms, 120 k-points, 432-point k-mesh for the density of states, spin-polarised): 19 min on 16 vCPUs (AMD EPYC)."]}}